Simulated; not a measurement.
{"property": "binding of a point defect to a dislocation", "host": "GaN", "host_structure": "wurtzite", "dislocation": "threading mixed (a+c) dislocation", "burgers_vector": "1/3⟨11-23⟩, 6.08 Å long", "line": "[0001]", "glide_plane": "{1-100}", "form": "a bonding from a further search, split or spread over 8 Å", "defect": "Ca in place of Ga", "series": ["Substitutes for Ga, and its vacancy, at the threading mixed (a+c) dislocation in GaN, by defect", "Ca in place of Ga at the dislocations of GaN, by dislocation"], "definition": "The defect's energy in the perfect crystal less that at its best place found at the core, each over the same cell without it, so that a positive value means attraction. The defect is defined by the atoms added and removed, and may take any shape. The main value has the Fermi level at the middle of each method's own gap, and on each side the charge that HSE06 makes stable there, among those found. The cores' own bands keep their filling.", "cell": "A periodic cell of 672 atoms, 10.4 Å long along the line, has two straight dislocations of opposite sign. Each lies 17 Å from the nearest other, and the cell was strained to cancel its mean stress, except along the line. One dislocation takes the defect.", "method": "Plane-wave PAW DFT in our DFT code, at 0 K, with no vibrations or spin–orbit coupling. Every run has a cutoff of 330 eV (the middle of its fade, and below the program's default for many elements) and Gaussian smearing of 0.01 eV. r²SCAN relaxed the structures, at its own lattice. The values in HSE06 and a dielectric-dependent r²SCAN hybrid (18.4% exact exchange, which is 1/ε∞ in r²SCAN) are single points on those. Each supercell's energy follows our DFT code's search for lower electronic states, magnetic ones included. The reference is a perfect supercell of 672 atoms with the same length along the line. Forces are under 0.02 eV/Å, at the k-point (¼, ¼, ¼). Charged cells have Kumagai and Oba's correction, with r²SCAN's static permittivity (a mean of 9.9), and the two cells are aligned by the potential at the atoms farthest from the cores. A charge counts only where our own test finds its carriers bound to the defect, and not spread through the cell or along a core. A carrier that only a hybrid's own relaxation would trap is missed.", "search": "At the core the learned potential PET-MAD made 64 relaxations, from unlike sites and from random leaps. At each charge of the main search another learned potential relaxed 44 starts. DFT relaxed 16 structures: the lowest of those and some sites picked for their strain or bonding, and at other charges its own lowest and some with a bond opened. The perfect crystal was searched likewise, with 6 in DFT.", "known_errors": "This kind of calculation missed its small check against measurements. In Si, r²SCAN binds neutral O 44% and neutral B 90% more strongly than measured, and neutral Au 53% more weakly, though measurements average over sites. A weaker check of sites, mostly against images of nitride alloys, passed with 9 of 10: in eight cases in GaN, AlN and diamond (four from one experiment) r²SCAN puts the solute on the observed side of the core, as its size alone would, and in GaN it picks the dislocation that gathers more Al, but not the one that gathers more Mg. Binding energies in other hosts, and the charge levels, are unchecked. In 15 repeats, a cell with 1.8 times the atoms changed r²SCAN's binding by 0.025 eV (3%) on average, and by up to 0.08 eV (20%) for a charged dopant in GaAs. In 5, a longer line changed it by 0.016 eV (1%) on average. In 29 random cases, two searches from different seeds, one twice as wide and neither with exchanges of atoms, gave main values within 0.05 eV in 25. For a vacancy and an interstitial in SiC they differed by 0.6 and 0.7 eV (19 and 66%). In 6 cases the energy at some charge differed by over 0.1 eV, so the other charges and the levels are less sure. On 67 bindings in 14 semiconductors, r²SCAN in VASP differed by 0.024 eV (2%) on average, and at most by 0.18 eV (43%), for Cu in InP. That leaves out five in which VASP ended in another spin state, and those in which it gave no value. In 58 tests of r²SCAN, PBEsol and RPBE on small cells, these settings gave forces within 0.5% of those at 600 eV with the default cores.", "charge": {"at_the_core": -1, "in_the_perfect_crystal": -1}, "binding_energy_eV": {"r²SCAN": 2.5, "HSE06": 2.53, "dielectric-dependent r²SCAN hybrid": 2.7}, "by_charge": {"+3": {"r²SCAN at the core": "leaves holes in a band", "r²SCAN in the perfect crystal": "leaves holes in a band"}, "+1": {"r²SCAN at the core": "6 N + 1 Ga at 2.24–2.75 Å, 0.0 μB", "r²SCAN in the perfect crystal": "4 N at 2.23–2.25 Å, 1.9 μB", "binding_eV": {"r²SCAN": 3.73, "HSE06": 4.75}}, "0": {"r²SCAN at the core": "4 N at 2.32–2.53 Å, 1.0 μB", "r²SCAN in the perfect crystal": "4 N at 2.23–2.25 Å, 1.0 μB", "binding_eV": {"r²SCAN": 3.27, "HSE06": 3.72}}, "−1": {"r²SCAN at the core": "4 N at 2.32–2.40 Å, 0.0 μB", "r²SCAN in the perfect crystal": "4 N at 2.22–2.25 Å, 0.0 μB", "binding_eV": {"r²SCAN": 2.5, "HSE06": 2.53}}}, "charge_levels": {"about": "Transitions between the charges that count, in eV above the perfect crystal's valence edge, so with no shallow, hydrogen-like ones. HSE06 has only the charges that r²SCAN makes stable in or near its gap, at the core or in the crystal. The core's are given only within the window in which the clean core stays neutral, as judged by the clean array's bands and by opening or forming a bond to trap two carriers, with like trials of one.", "r²SCAN": {"crystal's_gap": 2.37, "in_the_perfect_crystal": {"0/−1": 0.14}, "at_the_core": {"0/−1": 0.91}}, "HSE06": {"crystal's_gap": 3.21, "in_the_perfect_crystal": {"+1/0": 0.03, "0/−1": 0.25}, "at_the_core": {"+1/0": 1.06, "0/−1": 1.44}}}, "by_place": {"about": "r²SCAN's binding at each unlike place that it relaxed, with the charge −1 there and in the perfect crystal.", "columns": ["x from the core's middle (Å)", "y", "the clean site's volume (% over the crystal's)", "nearest atoms", "binding (eV)"], "rows": [[0.3, -3.7, 16.0, "4 N at 2.32–2.40 Å", 2.5], [1.9, -3.1, 10.3, "4 N at 2.28–2.40 Å", 2.19], [-1.2, -2.9, 9.9, "4 N at 2.30–2.41 Å", 2.17], [-1.2, -2.8, 9.9, "5 N + 1 Ga at 2.35–2.82 Å"], [0.3, 3.9, 8.5, "5 N + 2 Ga at 2.21–2.76 Å", 1.56], [2.0, 5.0, -7.8, "4 N + 1 Ga at 2.19–2.70 Å", 0.22], [-9.2, 9.7, 0.1, "4 N at 2.22–2.25 Å", 0.06, "between the dislocations"]]}, "structures_in_r²SCAN": {"about": "Of the main states. Atoms are given in Å from the guest, with z along the line, and at the core y normal to {1-100}. The crystal's nearest neighbours are 1.95 Å apart. A Löwdin charge depends on its basis, and suits only a comparison of the two places.", "clean_core": {"period_ang": 5.18, "in_5.18_ang_of_line": {"rings_of_3_4_5_or_7_atoms": {"4": 2}, "atoms_without_their_four_usual_neighbours": {"Ga bonded to 3 N": 2, "N bonded to 3 Ga": 2}}, "shortest_and_longest_bonds_ang": {"Ga–N": [1.84, 2.31]}, "least_and_greatest_bond_angle_deg": [81, 143]}, "at_the_core": {"ang_from_the_core's_middle": 3.7, "side": "away from the extra half-plane (stretched)", "clean_site's_Voronoi_volume_percent_over_the_crystal's": 16.0, "clean_site's_neighbours": {"N": 3}, "electron's_potential_energy_at_the_clean_site_over_the_far_atoms'_eV": -0.47, "nearest_atoms": "4 N at 2.32–2.40 Å", "ang_off_its_site": 0.4, "host_atoms_that_moved_over_0.3_bonds": 0, "Lowdin_charge_e": 1.81, "moment_added_to_the_cell_muB": 0.0, "charge_correction_eV": 0.04, "atoms": ["Ca 0.00 0.00 0.00", "N 0.16 -2.28 -0.43", "N 2.22 0.81 0.27", "N -1.98 0.78 -1.09", "N 0.25 -0.15 2.38", "Ga -1.64 0.60 2.41", "Ga 2.41 0.84 -1.57", "N -0.11 -0.29 -2.99", "Ga 0.05 -2.15 -2.37", "Ga -3.34 -0.27 -0.35", "Ga -1.49 -3.11 0.04", "Ga 0.14 -2.05 2.83"]}, "in_the_perfect_crystal": {"nearest_atoms": "4 N at 2.22–2.25 Å", "ang_off_its_site": 0.08, "host_atoms_that_moved_over_0.3_bonds": 0, "Lowdin_charge_e": 1.83, "moment_added_to_the_cell_muB": 0.0, "charge_correction_eV": 0.04, "atoms": ["Ca 0.00 0.00 0.00", "N 0.00 2.13 -0.66", "N -1.84 -1.06 -0.66", "N 1.84 -1.06 -0.65", "N 0.00 0.00 2.25", "N 0.00 0.00 -3.10", "Ga 0.00 1.89 -2.54", "Ga -1.64 -0.95 -2.54", "Ga 1.64 -0.95 -2.54", "Ga -1.60 2.81 0.07", "Ga -3.23 -0.02 0.07", "Ga 1.60 2.81 0.07", "Ga -1.64 -2.79 0.07", "Ga 1.64 -2.79 0.07", "Ga 3.24 -0.02 0.07", "Ga -1.59 -0.92 2.70", "Ga 0.00 1.84 2.70", "Ga 1.59 -0.92 2.70"]}}, "run_times": ["r²SCAN relaxation of the host alone in the dipole's cell, with a search for lower electronic states, in our DFT code (672 atoms): 1,044 s on 32 vCPUs (AMD EPYC).", "a search of a defect's sites and shapes, with the learned potential PET-MAD, 2 runs (672 atoms): 234 to 242 s each on 16 vCPUs (AMD EPYC).", "r²SCAN relaxation of the defect in the dipole's cell, with a search for lower electronic states, in our DFT code, 16 runs (672 atoms): 38 to 235 s each on one H100.", "relaxations with a learned potential, and not DFT, 8 runs (672 atoms): 6 to 23 s each on one shared H100.", "r²SCAN relaxation of the host after the guest has left, in the dipole's cell, with a search for lower electronic states, in our DFT code, 3 runs (672 atoms): 43 to 65 s each on one H100.", "HSE06 single point of the defect in the dipole's cell, with a search for lower electronic states, in our DFT code, 3 runs (672 atoms): 83 to 89 s each on one H100.", "HSE06 single point of the host alone in the dipole's cell, with a search for lower electronic states, in our DFT code (672 atoms): 86 s on one H100.", "r²SCAN relaxation of carriers that the clean core traps, in the dipole's cell, with a search for lower electronic states, in our DFT code, 10 runs (672 atoms): 954 to 6,471 s each on 32 vCPUs (AMD EPYC, Intel Xeon).", "r²SCAN relaxation of the host after the guest has left, in the dipole's cell, with a search for lower electronic states, in our DFT code (672 atoms): 1,127 s on 32 vCPUs (AMD EPYC).", "HSE06 single point of carriers that the clean core traps, in the dipole's cell, with a search for lower electronic states, in our DFT code, which lacked memory, which ended unfinished: 1,293 s on 60 vCPUs (Intel Xeon).", "HSE06 single point of carriers that the clean core traps, in the dipole's cell, with a search for lower electronic states, in our DFT code (672 atoms): 4,823 s on 32 vCPUs (Intel Xeon).", "dielectric-dependent r²SCAN hybrid single point of the defect in the dipole's cell, with a search for lower electronic states, in our DFT code (672 atoms): 106 s on one H100.", "dielectric-dependent r²SCAN hybrid single point of the host alone in the dipole's cell, with a search for lower electronic states, in our DFT code (672 atoms): 103 s on one H200.", "r²SCAN relaxation of the host alone in the perfect supercell, with a search for lower electronic states, in our DFT code (672 atoms): 531 s on 32 vCPUs (AMD EPYC).", "r²SCAN relaxation of the defect in the perfect supercell, with a search for lower electronic states, in our DFT code, 6 runs (672 atoms): 38 to 299 s each on one H100.", "HSE06 single point of the defect in the perfect supercell, with a search for lower electronic states, in our DFT code, 3 runs (672 atoms): 82 to 300 s each on one H100.", "HSE06 single point of the host alone in the perfect supercell, with a search for lower electronic states, in our DFT code (672 atoms): 81 s on one H100.", "HSE06 single point of the defect in the perfect supercell, with a search for lower electronic states, in our DFT code, which lacked memory, which ended unfinished: 1,179 s on 60 vCPUs (AMD EPYC).", "dielectric-dependent r²SCAN hybrid single point of the defect in the perfect supercell, with a search for lower electronic states, in our DFT code (672 atoms): 107 s on one H100.", "dielectric-dependent r²SCAN hybrid single point of the host alone in the perfect supercell, with a search for lower electronic states, in our DFT code (672 atoms): 99 s on one H200."]}